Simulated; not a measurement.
{"formula": "Ca2Zn15Al2", "space_group": "R-3m", "property": "plasma frequency and Fermi velocity", "method": {"name": "r²SCAN", "program": "The DFT code and BoltzTraP2 26.3.1", "known_error": "In our tests on 28 metals, its plasma frequencies missed the measured ones by 13% in the median and were mostly too high, most of all in the magnets Fe and FeSn, at 1.7 and 2.6 times the measured."}, "notes": ["BoltzTraP2 interpolated the bands from 1572 irreducible k-points. The sums over the Fermi surface are at 300 K, without spin–orbit coupling. The plasma frequency is Drude's, unscreened. All electrons are taken to have one mean free path λ, which isn't calculated. Correlations that make electrons heavier are left out."], "structure": {"cell": {"a": 8.963, "c": 13.074}, "sites": [["Ca", "6c", 0, 0, 0.3393], ["Zn", "9d", 0.5, 0, 0.5], ["Zn", "18f", 0.2979, 0, 0], ["Zn", "18h", 0.1633, 0.8367, 0.4878], ["Al", "6c", 0, 0, 0.0995]], "relaxed_in": "r²SCAN", "starting_structure": "a calculated one from the Alexandria database"}, "values": {"plasma_frequency_eV": 4.53, "rms_fermi_velocity_1e5_m_per_s": 7.62, "resistivity_times_mean_free_path_1e-16_ohm_m2": 19.4, "lowest_plasma_frequency_eV": 4.53, "highest_plasma_frequency_eV": 4.54, "resistivity_times_mean_free_path_along_best_axis_1e-16_ohm_m2": 18.6, "resistivity_times_mean_free_path_along_worst_axis_1e-16_ohm_m2": 19.9}, "ground_state": {"method": "r²SCAN", "program": "dft", "energy_above_hull_meV_per_atom": 18, "magnetic_order": "none"}, "notes_on_the_results": {"notes": ["The plasma frequency is 4.53 eV in the ab plane and 4.54 along c, with a root mean square of 4.53. On their own k-mesh, these sums have 0.22 states per eV and atom at the Fermi level.", "The resistivity times λ is 19.9 × 10⁻¹⁶ Ω m² in the ab plane and 18.6 along c, with a harmonic mean of 19.4."]}, "run_times": {"this_property": ["r²SCAN single point with band energies, 9 runs (19 atoms, 175 k-points): from 12 s (bands at 44 k-points) to 1.8 min (bands at 1,572 k-points) on 16 vCPUs (AMD EPYC), summing to 6.6 min.", "BoltzTraP2, band interpolation and Boltzmann transport, 5 runs (19 atoms, 6 bands): from 4 s (44 irreducible k-points) to 16 s (1,572 irreducible k-points) on 4 vCPUs (Intel Xeon), summing to 38 s.", "Together these used 1.8 vCPU-hours."]}}